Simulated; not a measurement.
{"formula": "Al2O3", "space_group": "P1", "property": "Bader charges", "method": {"name": "r²SCAN, with Bader's analysis of the density", "program": "our DFT code", "known_error": "In our tests on over 100 crystals, our DFT code's and VASP's mean charges of an element differed by 0.01 e in the median, and by about 0.3 e at most, in perchlorates, where our DFT code's match a calculation with all the electrons."}, "notes": ["A Bader charge is not an oxidation state: in a salt it's usually smaller, and in an alloy it also counts how the atoms share the space.", "Our own script averages the atoms' charges, and gives any maximum of the density on a bond between two like atoms of a non-metal or metalloid to those atoms.", "The remaining notes are on the crystal's structure and ground state.", "The gap in r²SCAN is typically 20 to 30% too narrow, by our tests."], "structure": {"cell": {"a": 5.552, "b": 5.562, "c": 9.253, "alpha": 79.32, "beta": 81.29, "gamma": 60.16}, "sites": [["Al", "1a", 0, 0, 0], ["Al", "1a", 0.0058, 0.4801, 0.0036], ["Al", "1a", 0.0793, 0.656, 0.3015], ["Al", "1a", 0.1894, 0.734, 0.7361], ["Al", "1a", 0.407, 0.4298, 0.5091], ["Al", "1a", 0.4239, 0.9477, 0.4887], ["Al", "1a", 0.4941, 0.9245, 0.1925], ["Al", "1a", 0.5109, 0.484, 0.002], ["Al", "1a", 0.5284, 0.0382, 0.8089], ["Al", "1a", 0.8991, 0.3894, 0.674], ["O", "1a", 0.0835, 0.5735, 0.6221], ["O", "1a", 0.0968, 0.0592, 0.6159], ["O", "1a", 0.1509, 0.6396, 0.105], ["O", "1a", 0.164, 0.1268, 0.1029], ["O", "1a", 0.2887, 0.3035, 0.3799], ["O", "1a", 0.3, 0.7633, 0.3655], ["O", "1a", 0.3417, 0.3843, 0.8694], ["O", "1a", 0.3454, 0.8394, 0.8692], ["O", "1a", 0.5528, 0.5826, 0.6097], ["O", "1a", 0.559, 0.0842, 0.6132], ["O", "1a", 0.656, 0.1316, 0.0942], ["O", "1a", 0.6646, 0.6218, 0.0988], ["O", "1a", 0.7238, 0.8115, 0.3481], ["O", "1a", 0.8588, 0.3507, 0.875], ["O", "1a", 0.8783, 0.8451, 0.868]], "relaxed_in": "r²SCAN", "starting_structure": "a calculated one from the Alexandria database"}, "values": {"mean_charges_e": {"Al": 2.58, "O": -1.72}, "mean_basin_volumes_Å3": {"Al": 3.4, "O": 13.8}}, "ground_state": {"method": "r²SCAN", "program": "our DFT code", "energy_above_hull_meV_per_atom": 97, "magnetic_order": "none"}, "notes_on_the_results": {"notes": ["The remaining notes are on the crystal's structure and ground state.", "The crystal lies 97 meV per atom above another structure of this formula, a measured one (COD 2300448) in space group R-3c."]}, "run_times": {"this_property": ["Our DFT code, r²SCAN single point with Bader charges (25 atoms, 168 k-points): 20 s on 16 vCPUs (Intel Xeon)."]}}